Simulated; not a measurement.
{"formula": "La2Ag6Zn3", "space_group": "P-62m", "property": "plasma frequency and Fermi velocity", "method": {"name": "r²SCAN", "program": "The DFT code and BoltzTraP2 26.3.1", "known_error": "In our tests on 28 metals, its plasma frequencies missed the measured ones by 13% in the median and were mostly too high, most of all in the magnets Fe and FeSn, at 1.7 and 2.6 times the measured."}, "notes": ["BoltzTraP2 interpolated the bands from 528 irreducible k-points. The sums over the Fermi surface are at 300 K, without spin–orbit coupling. The plasma frequency is Drude's, unscreened. All electrons are taken to have one mean free path λ, which isn't calculated. Correlations that make electrons heavier are left out."], "values": {"plasma_frequency_eV": 3.52, "rms_fermi_velocity_1e5_m_per_s": 4.16, "resistivity_times_mean_free_path_1e-16_ohm_m2": 17.7, "lowest_plasma_frequency_eV": 2.93, "highest_plasma_frequency_eV": 4.46, "resistivity_times_mean_free_path_along_best_axis_1e-16_ohm_m2": 11.3, "resistivity_times_mean_free_path_along_worst_axis_1e-16_ohm_m2": 24.9}, "structure": {"cell": {"a": 7.852, "c": 4.36}, "sites": [["La", "2c", "1/3", "2/3", 0], ["Ag", "3f", 0.2042, 0, 0], ["Ag", "3g", 0.719, 0, 0.5], ["Zn", "3g", 0.3858, 0, 0.5]], "relaxed_in": "r²SCAN", "starting_structure": "a calculated one from the Alexandria database"}, "ground_state": {"method": "r²SCAN", "program": "dft", "energy_above_hull_meV_per_atom": 69, "magnetic_order": "none"}, "notes_on_the_results": {"notes": ["The plasma frequency is 2.93 eV in the ab plane and 4.46 along c, with a root mean square of 3.52. On their own k-mesh, these sums have 0.58 states per eV and atom at the Fermi level.", "The resistivity times λ is 24.9 × 10⁻¹⁶ Ω m² in the ab plane and 11.3 along c, with a harmonic mean of 17.7."]}, "run_times": {"this_property": ["r²SCAN single point with band energies (11 atoms, 225 k-points, bands at 42 k-points): 40 s on 4 vCPUs (Intel Xeon).", "r²SCAN single point with band energies, 6 runs (11 atoms, 225 k-points): from 12 s (bands at 209 k-points) to 57 s (bands at 528 k-points) on 16 vCPUs, summing to 3.1 min.", "BoltzTraP2, band interpolation and Boltzmann transport, 4 runs (11 atoms, 7 bands): from 4 s (42 irreducible k-points) to 6 s (528 irreducible k-points) on 4 vCPUs (AMD EPYC), summing to 19 s.", "Together these used 54 vCPU-minutes."]}}